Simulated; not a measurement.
{"formula": "Cu2ScInO4", "space_group": "P-3m1", "property": "point defect", "of": {"defect": "Cu vacancy"}, "method": {"name": "HSE06 supercell at one k-point, with the atoms held where r²SCAN left them after a search in PBEsol, and corrected for its size", "program": "VASP 6.6.1, with our DFT code for the band gap and the permittivities, and pydefect 0.10.1 for the correction"}, "notes": ["Charges from +1 to −1 were calculated, in a supercell of 72 atoms whose images lie 9.8 Å apart. There, at one mean-value k-point, away from Γ, VASP relaxed nine defect structures with PBEsol, and then, with r²SCAN, the best at each charge that the defect held. A relaxation stops, often at its first step in the second functional, once it is predicted to gain under 4 meV more in the first or 8 meV in the second, and that gain is counted. One that runs out of steps may have up to 50 meV left. The size correction (after Kumagai and Oba) uses a static permittivity of 7.3 to 12.2 by axis.", "The remaining notes are on the crystal's structure and ground state.", "r²SCAN binds monovalent Cu in oxides too weakly against divalent Cu and the metal, by about 0.1 eV for each Cu atom in our test against measurement. So it makes Cu₂O unstable against CuO and Cu, though the real one is stable.", "r²SCAN puts Cu's and Ag's filled d levels too high, so such a compound's gap is typically 0.8 to 1.5 eV too narrow, and can close."], "caution": "Some of these results are doubtful; see the notes after them.", "values": {"host_band_gap_eV": 2.11, "stable_charges": [0, -1], "transition_levels": [{"charges": "0/-1", "above_valence_band_eV": null, "below_conduction_band_eV": null}]}, "structure": {"cell": {"a": 3.26, "c": 11.46}, "sites": [["Cu", "2d", "1/3", "2/3", 0.2455], ["Sc", "1a", 0, 0, 0], ["In", "1b", 0, 0, 0.5], ["O", "2d", "1/3", "2/3", 0.0871], ["O", "2d", "1/3", "2/3", 0.4056]], "relaxed_in": "r²SCAN", "starting_structure": "a calculated one from the Open Quantum Materials Database"}, "ground_state": {"method": "r²SCAN", "program": "our DFT code", "energy_above_hull_meV_per_atom": 19, "magnetic_order": "none"}, "notes_on_the_results": {"notes": ["VASP then ran HSE06 on two of the defect's structures and on the perfect cell, with the atoms held. Those are the states that were stable in r²SCAN or might become so, and the hybrid hasn't tested any other charge. The valence-band top is the perfect cell's highest level, moved by r²SCAN's step from its k-point to the true top, and the gap of 2.1 eV is HSE06's by our DFT code.", "A carrier that is widely spread in r²SCAN isn't shown to be localised in the hybrid. In so small a cell its exchange with itself and the size correction then make its level too deep, so that isn't settled. In our tests such acceptors came out 0.15 to 0.35 eV deeper than measured.", "As the Fermi level rises through the gap, the defect's charge goes from 0 to −1. (0/−1) isn't settled, and came out 0.27 eV above the valence-band top and 1.84 eV below the conduction-band bottom. No positive state was found to be stable in the gap.", "Counting from the valence-band top, the study from r²SCAN's energies, in the same gap, has (0/−1) at 0.05 eV.", "At a charge of −1, its 2 nearest O (at first 1.82 Å away) move about 0.05 Å outwards. At a charge of 0, with one unpaired electron and 83% of the atoms' spin on six Cu, its 2 nearest O (at first 1.82 Å away) move about 0.05 Å outwards."], "on_the_method": {"known_error": "This sort of defect wasn't checked systematically, but donors' levels deeper than 0.1 eV were 0.3 eV from measured ones on average, and anion vacancies' 0.5 eV."}}, "run_times": {"this_property": ["Our DFT code, r²SCAN single point (8 atoms, 98 k-points): 5 s on 4 vCPUs (Intel Xeon).", "Our DFT code, HSE06 single point with band energies (8 atoms, 192 k-points, bands at 4 k-points): 53 s on 16 vCPUs (Intel Xeon).", "Our DFT code, r²SCAN single point with band energies (8 atoms, 225 k-points, bands at 4 k-points): 4 s on 4 vCPUs (Intel Xeon).", "Our DFT code, r²SCAN DFPT Γ-point phonons, permittivity and Born charges with their ground state (8 atoms, 192 k-points, further k-points of its own for the field's response): 23 s on 16 vCPUs (AMD EPYC).", "pydefect, finite-size charge corrections, 10 runs: 2 to 3 s each on 4 vCPUs, summing to 22 s.", "Its runs, timed or not, include those on the perfect crystal, and the semilocal search for the defect's structures."]}}